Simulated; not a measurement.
{"formula": "Tl3BiI4Br2", "space_group": "C2", "property": "orbital make-up of the electronic states", "method": {"name": "r²SCAN+rVV10, with Löwdin's projections of the states", "program": "our DFT code", "known_error": "In our tests on 61 crystals, our DFT code and VASP agreed within 0.05 eV on a centre and 1 point on a share nine times in ten, but another choice of orbitals often changes a share by 10 to 60% of itself, and typically moves a centre by 0.1 eV, or by 0.3 for an early metal's d and 0.7 for a metal's p."}, "notes": ["Our DFT code projects the states on free atoms' orbitals, made orthogonal by Löwdin's method, and our own script averages over energy, so counts and shares are approximate.", "A shell's centre is the mean energy of the middle 80% of its filled states, over all its element's atoms, and its marks are the means around their 10% and 90% points. Its count includes its share of the bonds, so a formally empty shell has one too.", "Energies are from the valence-band top, and states are counted down to −17 eV. A shell may have gaps between its marks, so its centre is a mean and needn't be a level. Weight in a distant band can pull a mark far out, and the centre too.", "The shares of the highest filled and the lowest empty state are means over any states that are degenerate with them. Those within 0.3 eV can differ, since a flatter band nearby can outweigh that state.", "The rest of the states lies in shells that aren't named, such as most elements' outer s, or in no orbital, as between the atoms.", "These states are calculated without spin–orbit coupling, which would split Bi 6p, Br 4p, I 5p and Tl 6p.", "The remaining notes are on the crystal's structure and ground state.", "Without spin–orbit coupling, the gap in r²SCAN+rVV10 of a compound of Pb, Bi or Po can be far wider than the real one, as it is in PbTe and Bi₂Te₃.", "With spin–orbit coupling a gap in r²SCAN+rVV10 is usually too narrow, so it needn't be nearer the real one than the gap without."], "values": {"filled_shells": {"Tl 6s": {"electrons_per_atom": 2.0, "centre_eV": -4.05, "lower_mark_eV": -5.2, "upper_mark_eV": -0.6}, "Tl 6p": {"electrons_per_atom": 0.9, "centre_eV": null, "lower_mark_eV": null, "upper_mark_eV": -1.3}, "Bi 6s": {"electrons_per_atom": 2.0, "centre_eV": -10.37, "lower_mark_eV": -13.0, "upper_mark_eV": -4.4}, "Bi 6p": {"electrons_per_atom": 2.2, "centre_eV": null, "lower_mark_eV": null, "upper_mark_eV": -2.7}, "I 5p": {"electrons_per_atom": 5.2, "centre_eV": -1.63, "lower_mark_eV": -3.6, "upper_mark_eV": -0.6}, "Br 4p": {"electrons_per_atom": 5.4, "centre_eV": -2.24, "lower_mark_eV": -4.0, "upper_mark_eV": -1.1}}, "shares_within_0.3_eV_of_the_valence_band_top_percent": {"I 5p": 64, "Tl 6s": 23, "Br 4p": 9, "Tl 6p": 2, "Bi 6s": 1, "Bi 6p": 1, "the rest": 1}, "shares_within_0.3_eV_of_the_conduction_band_bottom_percent": {"Bi 6p": 42, "Tl 6p": 30, "I 5p": 11, "Br 4p": 7, "Tl 6s": 1, "the rest": 10}, "shares_of_the_highest_filled_state_percent": {"I 5p": 70, "Tl 6s": 21, "Br 4p": 7, "the rest": 1}, "shares_of_the_lowest_empty_state_percent": {"Tl 6p": 42, "Bi 6p": 34, "I 5p": 9, "Br 4p": 3, "the rest": 12}}, "structure": {"cell": {"a": 8.068, "b": 14.444, "c": 7.711, "beta": 109.34}, "sites": [["Tl", "2a", 0, 0, 0], ["Tl", "2a", 0, 0.3485, 0], ["Tl", "2b", 0, 0.8522, 0.5], ["Bi", "2a", 0, 0.676, 0], ["I", "4c", 0.233, 0.6741, 0.7502], ["I", "4c", 0.2319, 0.533, 0.2665], ["Br", "4c", 0.224, 0.8181, 0.2269]], "relaxed_in": "r²SCAN+rVV10", "starting_structure": "a calculated one, made by putting other elements into a structure from the Materials Project or the Crystallography Open Database and relaxing it with the learned potential PET-OMat"}, "ground_state": {"method": "r²SCAN+rVV10", "program": "our DFT code", "energy_above_hull_meV_per_atom": 56, "magnetic_order": "none"}, "notes_on_the_results": {"notes": ["Part of Tl 6p lies far down, among the s bands, which pull its lower mark down to −12.9 eV, and can pull its centre too, which comes out at −3.81 eV, so neither is given as a value.", "Part of Bi 6p lies far down, among the s bands, which pull its lower mark down to −10.3 eV, and can pull its centre too, which comes out at −3.94 eV, so neither is given as a value."]}, "run_times": {"this_property": ["Our DFT code, r²SCAN+rVV10 single point with density of states (10 atoms, 4×4×4 k-mesh, 648-point k-mesh for the density of states): 72 s on 16 vCPUs (Intel Xeon)."]}}